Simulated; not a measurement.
{"formula": "K2PuI4Cl2", "space_group": "C2/m", "property": "relaxed structure and formation energy", "method": {"name": "r²SCAN+U (U = 1 eV on Pu)", "program": "dft", "known_error": "On 18 oxides and halides of Np and Pu in our tests, each left out of the fit of its elements' energies, it missed measured formation enthalpies by 0.04 eV per atom on average, but, partly against estimated enthalpies, it put some halides 0.05 to 0.27 too low."}, "notes": ["A learned potential took the relaxation's first steps, and DFT finished it. No distortion of lower symmetry was looked for, except any that an order of spins or orbitals brings, so the crystal may be unstable against one.", "The values with spin–orbit coupling rest on a further run, with no atom moved and the spins started along c. All the others leave it out.", "The hull is built from a list of measured and predicted phases of these elements, in the same method. Most of those were relaxed by a learned potential and then loosely by DFT, which in a few left the potential's cell as it was.", "The energies of the metals with a U, and of O₂, F₂ and Cl₂, each have a shift that is fitted to measured formation enthalpies.", "The density takes Pu's mass number as 244.", "The formation energy is relative to bcc K, Pu's fitted energy, solid I₂ and Cl₂'s fitted energy.", "Our list of phases has no other structure of this formula, so none was compared.", "The moments on plutonium are the spins alone, without the orbital moment, which opposes the spin and is usually as large or larger. The real moments on plutonium, and their order, may be quite different, or they may vanish.", "Plutonium has no stable isotope, so this crystal is radioactive.", "Its gap is called direct or indirect in the zone of the magnetic cell, which is twice as large as the crystal's primitive cell and folds its bands.", "The formation energy isn't corrected for spin–orbit coupling.", "In our tests on NpO₂ and PuO₂, the gap in r²SCAN+U was 0.9 to 1.4 eV too narrow (against the measured gaps in McCleskey et al., J. Appl. Phys. 113, 013515, 2013).", "r²SCAN+U can choose the wrong magnetic order, or give one to a crystal that really has none."], "caution": "Some of these results are doubtful; see the notes after them.", "structure": {"cell": {"a": 13.46, "b": 8.215, "c": 8.309, "beta": 128.16}, "sites": [["K", "4i", 0.2486, 0, 0.7799], ["Pu", "2a", 0, 0, 0], ["I", "8j", 0.044, 0.2541, 0.2983], ["Cl", "4i", 0.2352, 0, 0.1475]], "relaxed_in": "r²SCAN+U (U = 1 eV on Pu)", "before_relaxation": {"source": "a calculated one, made by putting other elements into a structure from the Materials Project or the Crystallography Open Database and relaxing it with the learned potential PET-OMat", "space_group": "C2/m", "cell": {"a": 13.861, "b": 8.41, "c": 8.218, "beta": 124.98}, "sites": [["K", "4i", 0.243, 0, 0.7529], ["Pu", "2a", 0, 0, 0], ["I", "8j", 0.0525, 0.2524, 0.2997], ["Cl", "4i", 0.2174, 0, 0.1152]]}}, "values": {"formation_energy_eV_per_atom": -1.642, "energy_above_hull_meV_per_atom": 76, "band_gap_eV": 0.77, "gap_is_direct": false, "least_direct_gap_eV": 0.78, "density_g_per_cm3": 4.14, "volume_Å3_per_atom": 40.13, "magnetic_order": "antiferromagnetic", "kind_of_order_is_decided_in_this_method": true, "net_moment_μB_per_formula_unit": 0.0, "band_gap_with_spin_orbit_eV": 0.88, "dimensions_of_bonding": 3, "is_polar": false, "nearest_neighbours_Å": {"Pu–Cl": 2.59, "Pu–I": 3.01, "K–Cl": 3.17}, "neighbours": {"K": "1 Cl at 3.17 Å and 8 I at 3.79 to 4.16 Å [2 more Cl at 4.14 Å]", "Pu": "2 Cl at 2.59 Å (180° apart) and 4 I at 3.01 Å [PuCl₂I₄ octahedron]", "I": "1 Pu at 3.01 Å and 4 K at 3.79 to 4.16 Å", "Cl": "1 Pu at 2.59 Å and 1 K at 3.17 Å"}, "lowest_mixture_of_other_formulas": [{"formula": "K2PuI5", "space_group": "Pnma", "share_of_atoms": 0.444, "formation_energy_eV_per_atom": -1.615, "structure_is_by_analogy": true}, {"formula": "KI3", "space_group": "Pnma", "share_of_atoms": 0.222, "formation_energy_eV_per_atom": -0.872, "structure_is_by_analogy": true}, {"formula": "K2PuCl5", "space_group": "Pnma", "share_of_atoms": 0.222, "formation_energy_eV_per_atom": -2.403, "structure_is_from": "the Materials Project"}, {"formula": "PuCl3", "space_group": "P6_3/m", "share_of_atoms": 0.111, "formation_energy_eV_per_atom": -2.461, "structure_is_from": "the Materials Project"}], "energy_above_that_mixture_meV_per_atom": 76}, "notes_on_the_results": {"notes": ["Occupations of the f shells' natural orbitals, out of 1 for each spin, with U = 1 eV on Pu: Pu, majority 0.99 × 4, 0.32, 0.23, 0.10 and minority 0.11, 0.09, 0.08, 0.03 × 3, 0.00. These 5f orbitals are found without spin–orbit coupling, which would mix them, so the real states are combinations of them.", "The electrons with a U may settle in several states, and this is the lowest that a search found in this cell.", "Spin–orbit coupling changes the gap by at most a third, and on average narrows the direct gaps by under a third of the least one, so the bands are taken not to be inverted by it."]}, "run_times": {"relaxation_and_ground_state": ["The learned potential PET-OMat, first guess at the structure, which DFT may not use (9 atoms): 7 s on 4 vCPUs (AMD EPYC).", "r²SCAN+U single point, 13 runs (spin-polarised): from 46 s (9 atoms, 48 k-points, light settings) to 2.2 min (18 atoms, 18 k-points, light settings) on 4 vCPUs (Intel Xeon), summing to 16 min.", "r²SCAN+U single point, 6 runs (spin-polarised): from 13 s (18 atoms, 30 k-points, light settings) to 63 s (9 atoms, 128 k-points) on 16 vCPUs, summing to 3.1 min.", "r²SCAN+U search for the lowest filling of the orbitals, 2 runs (spin-polarised, light settings): 28 s (9 atoms, 9 k-points) and 39 s (18 atoms, 4 k-points) on 4 vCPUs (Intel Xeon).", "r²SCAN+U relaxation, 7 runs (spin-polarised): from 52 s (9 atoms, 60 k-points, 2 steps) to 5.3 min (18 atoms, 24 k-points, 13 steps) on 16 vCPUs (Intel Xeon), summing to 18 min.", "r²SCAN+U single point with band energies, 3 runs (18 atoms, spin-polarised): from 50 s (24 k-points, bands at 13 k-points) to 2.8 min (64 k-points, bands at 124 k-points) on 16 vCPUs (Intel Xeon), summing to 6.1 min.", "r²SCAN+U+SOC single point with band energies, 2 runs (18 atoms, 24 k-points): 10 min (bands at 13 k-points) and 2.2 h (with a search for the band edges over many further k-points) on 16 vCPUs (Intel Xeon).", "Together these used 47 vCPU-hours."]}}